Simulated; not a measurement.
{"material": "amorphous SiO₂/largely crystalline HfO₂ with an oxide layer of 75% Mg and 25% Ta", "family": "dipole layers between amorphous silica and largely crystalline hafnia", "design": {"dopant": "Mg", "codopant": "Ta", "share": 25}, "added_cations_1e14_per_cm2": {"Mg": 5.44, "Ta": 1.81}, "method": "Learned potentials made this structure. NEP89 quenched the two films, and PET-MAD relaxed them, and then, with every mass set to 25 u, melted the middle of the stack at 5000 K, held it at 3200 K for 4.5 ps, cooled it to 1400 K in 9 ps and then to 100 K, and relaxed it. r²SCAN at 500 eV (PAW, Γ point, dipole correction) then relaxed it for up to 12 steps, towards 0.12 eV/Å. Atoms tagged 0 stayed where the potentials put them, and those tagged 2 moved as one body. The undoped stacks' and crystalline oxides' values were calculated beforehand in the DFT code, with the same PAW files. A threshold shift is the vacuum step of a blank, which is the same stack with a layer of HfO₂, less this stack's.", "check_against_measurements": "This method missed its check: for six elements, differences between mean shifts were 0.32 V off, where 0.25 was allowed and predicting no change gives 0.44. That supports a large change's direction, and not its size. The other quantities are unchecked.", "limits": "There is no silicon channel, gate metal or fixed charge, and the layer was put at the interface by hand. The potentials have no explicit long-range electrostatics. PET-MAD's energies favour large dipoles more than r²SCAN's do, so it probably exaggerates differences between layers. The slab's free faces can set its gap. The melt's height is fixed by an assumed volume for each oxide, which the added thickness mostly repeats.", "note": "This is one small glass. Its step scatters from glass to glass by 0.6 to 1.2 V, depending on the layer, so only the mean of many is a prediction. A state's shares are as the DFT code divides it among the atoms, and another division would give other shares.", "zero_of_the_shifts": "The blank only adds HfO₂ to HfO₂, which should shift nothing, yet its vacuum step lies 0.26 ± 0.05 V from that of the stack with no layer, for an unknown cause. So the zero of these shifts is unsure by about that much, and those from the blank were mostly more negative than the measured ones.", "threshold_shift_of_all_cells_V": {"mean": -0.267, "standard_error": 0.081, "cells": 128, "mean_from_the_stack_with_no_layer": -0.003}, "r2SCAN": {"vacuum_step_hafnia_less_silica_eV": -0.666, "slab_gap_eV": 3.878, "highest_filled_state_shares": {"O": 0.94, "Si": 0.04, "Hf": 0.01, "Ta": 0.0, "Mg": 0.01}, "lowest_empty_state_shares": {"O": 0.35, "Si": 0.01, "Hf": 0.06, "Ta": 0.58, "Mg": 0.0}, "threshold_shift_V": -0.686, "largest_force_left_eV_per_angstrom": 0.134, "dopants": {"Mg": {"effective_coordination_number": 4.44, "oxygen_bond_angstrom": 2.052, "share_of_its_oxygens_on_Si": 0.28, "share_of_its_oxygens_on_Hf": 0.8}, "Ta": {"effective_coordination_number": 4.62, "oxygen_bond_angstrom": 1.914, "share_of_its_oxygens_on_Si": 0.4, "share_of_its_oxygens_on_Hf": 0.6}}, "Si_O_Si_bridges": 41, "oxygens_on_one_Si": 14, "O_O_bonds": 0}, "structure_from_the_learned_potentials": {"cell_angstrom": [10.5, 10.5, 28.0], "elements": "O O O O Si O O Si O Si O Si O O O O O Si Si O O Si Si Si O Si O O O Si O O O Si Si O O O Si O Si O O Si O Si O O Si O O O O O Si O O O O O O Si O Si Si O O O Si O O Si O O Hf O O O O O Hf O Hf Hf O O O Hf Hf O Hf Hf O O Hf Hf O O O O O O O O O Hf O O Hf Hf O O O O O O O Hf O O O Hf Hf Hf O Hf Hf O O O Hf O O O Hf O O O Hf O Hf O Hf O Ta Mg O Ta O Mg O Mg O O O O Mg Mg O O O O Mg", "tags": "1110101011001110101010100111111101010000011100000000000110011100111100011122121222121121222221111111221212212122121121211121112222122112211121221111111111111111111", "positions_angstrom": [[2.699, 6.602, 11.107], [7.992, 8.09, 9.818], [1.778, 2.548, 13.879], [5.884, 2.443, 5.417], [9.921, 2.416, 10.545], [0.564, 1.267, 5.332], [3.536, 5.799, 18.091], [8.22, 1.629, 8.217], [8.702, 5.787, 9.012], [3.842, 5.8, 10.232], [4.979, 0.571, 7.182], [3.121, 4.092, 7.6], [3.858, 1.243, 12.033], [0.856, 9.139, 9.879], [2.081, 5.299, 13.219], [8.508, 2.124, 5.177], [9.366, 8.856, 12.13], [9.2, 8.319, 5.794], [1.795, 9.034, 8.664], [8.0, 7.351, 5.188], [5.292, 0.316, 9.891], [5.835, 0.018, 8.435], [8.402, 7.799, 11.421], [1.862, 1.843, 8.694], [3.276, 1.653, 5.548], [4.604, 8.046, 8.742], [8.571, 1.903, 9.775], [3.228, 5.006, 8.958], [9.885, 4.02, 10.496], [2.882, 6.584, 12.746], [7.32, 4.555, 11.102], [2.146, 8.008, 13.233], [7.012, 6.582, 7.465], [8.731, 5.152, 10.506], [3.934, 6.487, 6.087], [3.339, 9.043, 9.044], [9.583, 1.3, 7.414], [5.411, 6.386, 5.392], [4.66, 1.943, 6.367], [0.157, 7.94, 5.145], [6.974, 6.236, 5.864], [10.159, 2.0, 12.082], [3.22, 1.828, 9.533], [0.216, 2.228, 13.6], [1.915, 0.639, 7.602], [9.534, 1.0, 5.81], [1.792, 3.168, 7.732], [2.84, 7.321, 5.227], [8.152, 7.243, 8.425], [7.395, 0.229, 8.029], [2.162, 9.77, 5.342], [4.149, 7.168, 7.528], [7.429, 4.682, 5.546], [3.195, 5.057, 6.312], [1.643, 8.293, 5.724], [5.613, 2.654, 10.566], [4.895, 6.998, 9.9], [9.048, 9.944, 5.543], [7.467, 2.858, 7.459], [9.24, 6.372, 11.449], [4.619, 4.854, 11.222], [4.44, 1.52, 10.612], [4.41, 3.12, 7.456], [1.981, 0.748, 5.957], [5.891, 3.89, 11.572], [0.638, 1.773, 9.697], [5.847, 8.908, 8.308], [0.136, 5.632, 15.755], [7.337, 3.072, 5.851], [9.196, 7.953, 7.397], [1.437, 8.235, 7.321], [2.212, 8.226, 14.981], [2.59, 6.703, 15.508], [2.424, 0.976, 17.563], [2.137, 0.577, 22.427], [0.384, 6.976, 22.851], [8.259, 5.716, 17.276], [2.14, 9.824, 20.843], [7.211, 3.607, 19.068], [5.638, 9.831, 20.84], [9.136, 0.578, 22.425], [5.637, 7.304, 21.04], [0.52, 2.025, 17.758], [5.637, 0.581, 22.424], [7.558, 8.576, 19.108], [9.314, 3.134, 17.252], [5.637, 2.054, 21.034], [8.829, 4.638, 15.564], [7.388, 8.418, 21.323], [7.388, 4.536, 22.796], [5.637, 5.83, 22.428], [0.389, 3.163, 21.325], [3.888, 4.535, 22.8], [0.478, 3.328, 19.268], [5.481, 10.223, 15.579], [7.211, 7.423, 17.36], [2.052, 8.312, 17.33], [7.418, 3.168, 15.564], [3.601, 9.033, 15.415], [0.424, 5.859, 18.525], [0.387, 4.533, 22.796], [9.138, 7.299, 21.03], [5.814, 6.614, 18.472], [7.39, 6.978, 22.85], [5.489, 3.657, 17.072], [7.388, 3.168, 21.322], [2.137, 7.296, 21.037], [0.668, 8.809, 15.148], [3.886, 8.416, 21.327], [7.252, 2.37, 17.437], [7.388, 9.786, 22.798], [0.386, 9.783, 22.794], [0.37, 0.638, 19.173], [2.137, 2.046, 21.036], [3.857, 8.833, 19.065], [7.776, 0.743, 18.548], [3.885, 6.976, 22.855], [5.369, 4.715, 18.768], [9.138, 2.05, 21.036], [10.021, 0.373, 16.913], [3.813, 3.396, 19.152], [1.964, 4.749, 18.764], [3.887, 3.167, 21.325], [4.005, 7.58, 17.201], [5.478, 1.088, 17.374], [2.026, 9.761, 18.722], [2.137, 5.827, 22.429], [5.637, 4.582, 20.842], [3.887, 1.726, 22.851], [3.889, 9.785, 22.8], [1.703, 4.538, 14.985], [7.386, 1.728, 22.849], [9.135, 9.827, 20.84], [7.479, 5.738, 14.441], [3.833, 2.379, 16.78], [9.138, 4.576, 20.839], [0.387, 1.725, 22.854], [7.674, 0.013, 15.493], [9.221, 9.848, 18.72], [10.198, 0.839, 14.31], [9.137, 5.829, 22.423], [9.054, 8.501, 16.867], [0.388, 8.413, 21.322], [2.14, 4.575, 20.844], [9.472, 9.977, 15.407], [0.323, 7.21, 17.094], [6.153, 8.895, 14.235], [6.151, 7.089, 13.9], [5.699, 8.964, 17.146], [5.942, 10.1, 18.823], [5.637, 3.546, 13.12], [0.724, 8.643, 11.769], [5.644, 6.786, 15.856], [0.337, 8.612, 19.193], [4.345, 1.304, 15.127], [7.036, 7.459, 12.241], [3.786, 2.403, 13.558], [9.275, 4.668, 18.771], [4.437, 6.648, 13.234], [3.685, 3.805, 15.218], [10.158, 3.574, 14.352], [1.871, 3.507, 17.02], [5.753, 4.129, 15.005]]}, "structure_after_r2SCAN": {"cell_angstrom": [10.5, 10.5, 28.0], "elements": "O O O O Si O O Si O Si O Si O O O O O Si Si O O Si Si Si O Si O O O Si O O O Si Si O O O Si O Si O O Si O Si O O Si O O O O O Si O O O O O O Si O Si Si O O O Si O O Si O O Hf O O O O O Hf O Hf Hf O O O Hf Hf O Hf Hf O O Hf Hf O O O O O O O O O Hf O O Hf Hf O O O O O O O Hf O O O Hf Hf Hf O Hf Hf O O O Hf O O O Hf O O O Hf O Hf O Hf O Ta Mg O Ta O Mg O Mg O O O O Mg Mg O O O O Mg", "tags": "1110101011001110101010100111111101010000011100000000000110011100111100011122121222121121222221111111221212212122121121211121112222122112211121221111111111111111111", "positions_angstrom": [[2.578, 6.598, 10.977], [7.956, 8.127, 9.779], [1.54, 2.552, 13.8], [5.884, 2.443, 5.417], [9.889, 2.456, 10.498], [0.564, 1.267, 5.332], [3.177, 5.725, 17.85], [8.22, 1.629, 8.217], [8.691, 5.801, 9.035], [3.786, 5.825, 10.197], [4.979, 0.571, 7.182], [3.121, 4.092, 7.6], [3.798, 1.234, 11.994], [0.783, 9.142, 9.896], [1.798, 5.288, 13.013], [8.508, 2.124, 5.177], [9.111, 8.927, 12.177], [9.2, 8.319, 5.794], [1.749, 8.991, 8.704], [8.0, 7.351, 5.188], [5.282, 0.289, 9.893], [5.835, 0.018, 8.435], [8.244, 7.832, 11.398], [1.862, 1.843, 8.694], [3.276, 1.653, 5.548], [4.575, 8.06, 8.744], [8.541, 1.94, 9.756], [3.199, 5.024, 8.922], [9.851, 4.06, 10.532], [2.602, 6.608, 12.624], [7.272, 4.546, 11.096], [1.876, 8.011, 13.117], [7.012, 6.582, 7.465], [8.679, 5.178, 10.535], [3.934, 6.487, 6.087], [3.294, 9.034, 9.057], [9.583, 1.3, 7.414], [5.411, 6.386, 5.392], [4.66, 1.943, 6.367], [0.157, 7.94, 5.145], [6.974, 6.236, 5.864], [10.046, 1.922, 11.992], [3.223, 1.814, 9.511], [-0.012, 2.251, 13.512], [1.915, 0.639, 7.602], [9.534, 1.0, 5.81], [1.792, 3.168, 7.732], [2.84, 7.321, 5.227], [8.152, 7.243, 8.425], [7.395, 0.229, 8.029], [2.162, 9.77, 5.342], [4.149, 7.168, 7.528], [7.429, 4.682, 5.546], [3.195, 5.057, 6.312], [1.643, 8.293, 5.724], [5.599, 2.628, 10.535], [4.857, 7.017, 9.906], [9.048, 9.944, 5.543], [7.467, 2.858, 7.459], [9.118, 6.429, 11.475], [4.57, 4.836, 11.128], [4.429, 1.498, 10.592], [4.41, 3.12, 7.456], [1.981, 0.748, 5.957], [5.825, 3.886, 11.525], [0.622, 1.823, 9.674], [5.818, 8.913, 8.291], [-0.144, 5.635, 15.639], [7.337, 3.072, 5.851], [9.196, 7.953, 7.397], [1.437, 8.235, 7.321], [1.84, 8.226, 14.969], [2.324, 6.639, 15.277], [2.086, 0.906, 17.334], [1.77, 0.483, 22.16], [0.017, 6.882, 22.584], [7.966, 5.679, 17.111], [1.773, 9.73, 20.575], [6.87, 3.523, 18.827], [5.27, 9.737, 20.572], [8.769, 0.484, 22.158], [5.27, 7.21, 20.773], [0.185, 1.941, 17.505], [5.27, 0.487, 22.156], [7.214, 8.497, 18.856], [8.996, 3.062, 17.014], [5.27, 1.96, 20.766], [8.558, 4.635, 15.371], [7.021, 8.324, 21.056], [7.02, 4.441, 22.529], [5.269, 5.736, 22.161], [0.021, 3.069, 21.058], [3.521, 4.441, 22.532], [0.137, 3.232, 19.012], [5.133, 10.196, 15.389], [6.875, 7.358, 17.116], [1.625, 8.312, 16.859], [7.117, 3.215, 15.358], [3.321, 8.996, 15.24], [0.074, 5.783, 18.387], [0.02, 4.439, 22.529], [8.77, 7.205, 20.763], [5.452, 6.547, 18.215], [7.023, 6.884, 22.583], [5.184, 3.597, 16.857], [7.021, 3.074, 21.055], [1.77, 7.202, 20.77], [0.285, 8.837, 14.812], [3.519, 8.322, 21.06], [6.928, 2.321, 17.175], [7.02, 9.692, 22.531], [0.018, 9.689, 22.526], [0.025, 0.554, 18.938], [1.77, 1.952, 20.768], [3.4, 8.67, 18.77], [7.443, 0.683, 18.3], [3.518, 6.882, 22.588], [5.019, 4.651, 18.53], [8.771, 1.955, 20.768], [9.714, 0.255, 16.703], [3.46, 3.309, 18.875], [1.609, 4.668, 18.52], [3.519, 3.073, 21.057], [3.713, 7.486, 16.955], [5.136, 1.045, 17.182], [1.641, 9.69, 18.428], [1.769, 5.733, 22.161], [5.269, 4.488, 20.574], [3.519, 1.632, 22.584], [3.521, 9.691, 22.533], [1.447, 4.604, 14.822], [7.019, 1.634, 22.581], [8.767, 9.733, 20.573], [7.26, 5.817, 14.296], [3.493, 2.352, 16.591], [8.771, 4.482, 20.572], [0.02, 1.631, 22.587], [7.33, 0.05, 15.303], [8.861, 9.788, 18.463], [9.894, 0.911, 14.228], [8.77, 5.735, 22.155], [8.668, 8.452, 16.582], [0.021, 8.319, 21.055], [1.772, 4.481, 20.576], [9.12, 9.954, 15.147], [-0.134, 7.16, 17.027], [5.887, 8.87, 14.074], [5.885, 7.089, 13.694], [5.377, 8.914, 16.941], [5.666, 10.083, 18.576], [5.479, 3.564, 13.054], [0.495, 8.812, 11.835], [5.323, 6.708, 15.648], [-0.016, 8.504, 18.865], [4.01, 1.288, 14.953], [6.818, 7.462, 12.074], [3.552, 2.463, 13.432], [8.937, 4.569, 18.548], [4.17, 6.627, 13.087], [3.413, 3.841, 15.06], [9.882, 3.627, 14.133], [1.529, 3.439, 16.78], [5.45, 4.225, 14.899]]}, "run_times": ["melt and quench of 2 cells with the learned potential PET-MAD, 64 runs (163 atoms): 2,509 to 5,820 s each on 4 vCPUs (AMD EPYC, Intel Xeon).", "r²SCAN relaxation, 128 runs (163 atoms): 96 to 949 s each on 16 vCPUs (AMD EPYC, Intel Xeon).", "HSE06 single point, 4 runs (163 atoms): 372 to 1,101 s each on 16 vCPUs (AMD EPYC, Intel Xeon)."]}